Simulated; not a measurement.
{"formula": "C13H8Br3NO", "space_group": "P-1", "property": "refractive index and optical absorption", "method": {"name": "r²SCAN+rVV10 by independent particles, moved to HSE06's gap, without excitons, local fields, phonons or spin–orbit coupling", "program": "dft", "known_error": "In our tests on three crystals of molecules or rare-gas atoms the refractive index was 6 to 9% too high, partly because their relaxed cells are denser than the measured ones."}, "notes": ["Local fields, which are strong in a molecule or a molecular ion, would lower the index most along its bonds, and can halve the birefringence, though they hardly changed a carbonate's.", "The onsets rest on HSE06's gap, which is too narrow in such crystals, and leave out excitons, which lower a real edge and so take back much of that error, or reverse it. In our two tests, that gap lay 0.3 and 0.4 eV above the measured edge of absorption.", "Coordinates of k are in the reciprocal axes of the conventional cell.", "The remaining notes are on the crystal's structure and ground state.", "In a crystal of molecules, the gap in r²SCAN+rVV10 was typically 35 to 45% narrower than by G₀W₀ in our tests."], "values": {"refractive_index_at_long_wavelengths": 1.96, "electronic_permittivity": 3.93, "refractive_index_at_589_nm": 2.1, "refractive_index_at_589_nm_by_polarisation": {"at 35° from a": 1.63, "at 29° from b": 2.06, "at 33° from c": 2.62}, "birefringence_at_long_wavelengths": 0.722, "birefringence_at_589_nm": 0.984, "abbe_number": 6.1, "onset_of_direct_absorption_at_1_per_μm_eV": 2.96, "onset_above_band_gap_eV": 0.09, "onset_of_direct_absorption_at_10_per_μm_eV": 3.01, "direct_absorption_at_589_nm_per_μm": 0, "efficiency_of_an_ideal_solar_cell_0.5_μm_thick_by_direct_absorption_percent": 4.8}, "structure": {"cell": {"a": 7.776, "b": 8.468, "c": 10.903, "alpha": 87.07, "beta": 74.31, "gamma": 66.08}, "sites": [["C", "2i", 0.0179, 0.1054, 0.1578], ["C", "2i", 0.035, 0.6614, 0.6512], ["C", "2i", 0.0727, 0.1618, 0.356], ["C", "2i", 0.087, 0.7179, 0.8474], ["C", "2i", 0.0974, 0.0457, 0.259], ["C", "2i", 0.1142, 0.5999, 0.7527], ["C", "2i", 0.267, 0.9564, 0.4715], ["C", "2i", 0.3146, 0.0424, 0.6697], ["C", "2i", 0.3491, 0.912, 0.5784], ["C", "2i", 0.4056, 0.9931, 0.7685], ["C", "2i", 0.4534, 0.304, 0.3078], ["C", "2i", 0.4671, 0.739, 0.5903], ["C", "2i", 0.4814, 0.1785, 0.218], ["H", "2i", 0.0392, 0.0136, 0.0838], ["H", "2i", 0.0544, 0.5713, 0.5763], ["H", "2i", 0.1789, 0.9077, 0.2607], ["H", "2i", 0.1934, 0.4624, 0.7579], ["H", "2i", 0.1549, 0.2089, 0.5815], ["H", "2i", 0.3103, 0.8503, 0.4011], ["H", "2i", 0.4142, 0.2132, 0.1401], ["H", "2i", 0.4931, 0.6412, 0.519], ["O", "2i", 0.2023, 0.2069, 0.6608], ["N", "2i", 0.1504, 0.1136, 0.4606], ["Br", "2i", 0.1932, 0.6379, 0.9878], ["Br", "2i", 0.3004, 0.5396, 0.289], ["Br", "2i", 0.3756, 0.1701, 0.8816]], "relaxed_in": "r²SCAN+rVV10", "starting_structure": "a measured one from the Crystallography Open Database"}, "ground_state": {"method": "r²SCAN+rVV10", "program": "dft", "energy_above_hull_meV_per_atom": 293, "magnetic_order": "none"}, "notes_on_the_results": {"notes": ["Every transition is moved up by 0.69 eV, which makes the least direct gap 2.96 eV, as in HSE06. The band gap in HSE06 is 2.88 eV, and without phonons nothing is absorbed between the two.", "The transition across r²SCAN+rVV10's least direct gap, at a point near k = (0, 0.5, −0.17), is weak: its Kane energy 2|p|²/m is 0.09 eV, as a mean over polarisations. The first transition at that point whose mean Kane energy is 1 eV or more lies 0.11 eV higher. But absorption is strong just above that gap, so the transition across the least direct gap doesn't describe the edge.", "Some polarisation reaches 1 per μm at 2.96 eV, and at 3.32 eV all of them do, a spread of 0.36 eV. The first polarisation lies at 35° from c and the last at 39° from b, 67° apart.", "Up to 10 eV, the mean ε₂, smoothed by 0.1 eV, has 6 peaks, of which the lowest in energy and the most prominent are 6.3 at 3.1 eV, 3.2 at 5.3 eV, 3.4 at 6.2 eV and 3.4 at 9.4 eV.", "The mean indices, the absorption, its onsets and the efficiency are from n and k averaged over the three principal polarisations, whose permittivities are the eigenvalues of the complex tensor. The electronic permittivity is the mean of those eigenvalues in the static limit, and so needn't be the mean index squared.", "Sunlight (AM1.5G) offers 2.6 mA/cm² above the band gap of 2.88 eV, of which a film 500 nm thick on a mirror, with no reflection at its front, absorbs 2.0 by direct transitions. With only the radiative loss of a perfect absorber with that gap, a film's efficiency would be 4.8%.", "The remaining notes are on the crystal's structure and ground state.", "Its volume ends 5% smaller than in the measured structure from which it began. The calculation leaves out thermal and zero-point expansion."]}, "run_times": {"this_property": ["HSE06 single point with band energies (52 atoms, 18 k-points, bands at 8 k-points): 68 s on 32 vCPUs (Intel Xeon).", "r²SCAN+rVV10 single point with independent-particle optics (52 atoms, 32 k-points, 16-point k-mesh for the optics, 234 bands, k·p interpolation between the k-points): 35 s on 16 vCPUs (AMD EPYC).", "r²SCAN+rVV10 single point with independent-particle optics (52 atoms, 32 k-points, 1 k-point for the optics, 71 empty bands): 30 s on 16 vCPUs (AMD EPYC).", "Together these used 54 vCPU-minutes."]}}